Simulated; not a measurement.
{"formula": "Sn2ClF3", "space_group": "P2_13", "property": "band gap", "method": {"name": "HSE06, without phonons or spin–orbit coupling, but for the values that name the coupling", "program": "dft", "known_error": "In our tests on ten ionic halides to which it gave 4 to 6 eV, HSE06 was 1.1 to 2.6 eV narrower than the measured band gap."}, "notes": ["The change that spin–orbit coupling makes to the gap is from HSE06 made self-consistent with it."], "caution": "The crystal's structure or ground state is in some doubt; see the notes after the results.", "structure": {"cell": {"a": 7.828}, "sites": [["Sn", "4a", 0.0994, 0.0994, 0.0994], ["Sn", "4a", 0.4328, 0.4328, 0.4328], ["Cl", "4a", 0.7608, 0.7608, 0.7608], ["F", "12b", 0.1168, 0.1243, 0.3687]], "relaxed_in": "r²SCAN", "starting_structure": "a measured one from the Crystallography Open Database"}, "values": {"band_gap_eV": 4.56, "gap_type": "direct", "valence_top_at": "Γ", "conduction_bottom_at": "Γ", "least_direct_gap_eV": 4.56, "band_gap_with_spin_orbit_eV": 4.5, "least_direct_gap_with_spin_orbit_eV": 4.5}, "ground_state": {"method": "r²SCAN", "program": "dft", "energy_above_hull_meV_per_atom": 0, "band_gap_eV": 4.0, "band_gap_with_spin_orbit_eV": 3.94, "magnetic_order": "none"}, "notes_on_the_results": {"notes": ["The remaining notes are on the crystal's structure and ground state.", "The crystal's relaxation began in space group P2_12_12_1 with 24 atoms in the primitive cell, and ended within 0.03 Å of the higher symmetry of space group P2_13.", "Learned potentials relaxed some other structures of this formula and put them higher, and DFT didn't calculate them, so one may still be lower."]}, "run_times": {"this_property": ["HSE06 single point with band energies, 2 runs (24 atoms, 3×3×3 k-mesh): 64 s (bands at 2 k-points) and 1.9 min (bands at 9 k-points) on 16 vCPUs (AMD EPYC).", "HSE06+SOC single point with band energies (24 atoms, 3×3×3 k-mesh, bands at 2 k-points): 6.3 min on 32 vCPUs (AMD EPYC).", "Together these used 4.1 vCPU-hours."]}}